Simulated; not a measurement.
{"formula": "Y6Si2C", "space_group": "P2_1/c", "property": "Bader charges", "method": {"name": "r²SCAN, with Bader's analysis of the density", "program": "our DFT code", "known_error": "In our tests on over 100 crystals, our DFT code's and VASP's mean charges of an element differed by 0.01 e in the median, and by about 0.3 e at most, in perchlorates, where our DFT code's match a calculation with all the electrons."}, "notes": ["Sites are numbered by element in the order of the structure's list, and are given only where an element's atoms differ by 0.05 e or more.", "A Bader charge is not an oxidation state: in a salt it's usually smaller, and in an alloy it also counts how the atoms share the space.", "Our own script averages the atoms' charges, and gives any maximum of the density on a bond between two like atoms of a non-metal or metalloid to those atoms.", "Electrons between the atoms, as in an electride, count as an atom's unless the density has a maximum there.", "The remaining notes are on the crystal's structure and ground state.", "r²SCAN can give a metal moments that are too large, or that the real one lacks, and can choose the wrong order."], "caution": "The crystal's structure or ground state is in some doubt; see the notes after the results.", "values": {"mean_charges_e": {"Y": 1.26, "Si": -2.56, "C": -2.41}, "charges_of_unlike_sites_e": {"Y1": 1.32, "Y2": 1.13, "Y3": 1.31}, "mean_basin_volumes_Å3": {"Y": 21.5, "Si": 38.1, "C": 20.6}}, "structure": {"cell": {"a": 6.331, "b": 7.518, "c": 11.256, "beta": 122.52}, "sites": [["Y", "4e", 0.1241, 0.0334, 0.246], ["Y", "4e", 0.2032, 0.6965, 0.0545], ["Y", "4e", 0.3761, 0.1671, 0.0554], ["Si", "4e", 0.3108, 0.1115, 0.7505], ["C", "2a", 0, 0, 0]], "relaxed_in": "r²SCAN", "starting_structure": "a calculated one from the Alexandria database"}, "ground_state": {"method": "r²SCAN", "program": "our DFT code", "energy_above_hull_meV_per_atom": 16, "magnetic_order": "ferromagnetic", "kind_of_order_is_decided_in_this_method": false}, "notes_on_the_results": {"notes": ["The remaining notes are on the crystal's structure and ground state.", "The magnetic order is undecided, since a rougher run with opposed spins, which are slight within the atomic spheres, ended near or below parallel spins and wasn't followed up."]}, "run_times": {"this_property": ["Our DFT code, r²SCAN single point with Bader charges (18 atoms, 192 k-points, spin-polarised): 89 s on 16 vCPUs (AMD EPYC)."]}}